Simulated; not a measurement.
{"formula": "SrEuAu2Sb2", "space_group": "P-3m1", "property": "optical response and colour of a metal", "method": {"name": "r²SCAN+rVV10", "program": "dft", "known_error": "In our tests on 21 metals, its reflectance near 633 nm missed the measured one by 4 percentage points in the median, but by 19 to 28 in copper, TiN and AuAl₂, and in an earlier test by 38 in VN."}, "notes": ["The spectrum is that of independent particles, without local fields or spin–orbit coupling. The free electrons' damping isn't calculated, but taken as 0.1 eV. The transitions between bands are smeared by 0.1 eV, and their lifetimes, which would smooth peaks and dips, are left out.", "A reflectance is a flat surface's at normal incidence, and the colour is that of its mirror reflection in daylight. They and ε are means over polarisations. The film is free-standing and has that mean ε, and the sunlight is AM1.5G. The sphere is far smaller than the wavelength, and a value for a range is a mean over photon energy.", "The remaining notes are on the crystal's structure and ground state.", "r²SCAN can make the volume of a compound of divalent Eu 5% too small."], "caution": "Some of these results are doubtful; see the notes after them.", "values": {"unscreened_plasma_energy_of_free_electrons_eV": null, "polarisation_of_plasmon_and_onset": "none, as they are those of the mean ε", "lowest_plasmon_eV": null, "interband_onset_eV": null, "reflectance_percent": {"450 nm": 47, "550 nm": 53, "633 nm": 51, "650 nm": 49}, "permittivity_at_633_nm": {"ε1": 18, "ε2": 22}, "interband_ε2": {"0.5 eV": 17, "0.75 eV": 17, "1 eV": 11, "1.25 eV": 8.1, "1.5 eV": 7.0, "2 eV": 23, "3 eV": 11, "5 eV": 7.0}, "colour_CIELAB": {"L*": 77, "a*": -3, "b*": 4, "C*": 5}, "sunlight_absorbed_by_an_opaque_piece_percent": 55, "daylight_through_a_10_nm_film_percent": 19, "width_of_hyperbolic_range_eV": 0.0, "absorption_of_a_small_sphere_in_water_um2_per_um3": {"400 to 700 nm": 13, "700 to 1350 nm": 3.1}, "mean_interband_ε2_from_800_to_2500_nm": 11}, "structure": {"cell": {"a": 4.687, "c": 8.514}, "sites": [["Sr", "1a", 0, 0, 0], ["Eu", "1b", 0, 0, 0.5], ["Au", "2d", "1/3", "2/3", 0.2634], ["Sb", "2d", "1/3", "2/3", 0.7461]], "relaxed_in": "r²SCAN+rVV10", "starting_structure": "a calculated one from the Open Quantum Materials Database"}, "ground_state": {"method": "r²SCAN+rVV10", "program": "dft", "energy_above_hull_meV_per_atom": 1, "magnetic_order": "ferromagnetic", "kind_of_order_is_decided_in_this_method": false}, "notes_on_the_results": {"notes": ["In this method it is a semimetal, whose few free carriers depend on how the Fermi level is smeared. Their plasma energy comes out about 1.4 eV (1.7 across c and 0.4 along c), which is too rough to count as a value, and the plasmon gets none either.", "Up to 8 eV, the mean ε₂ of the transitions between bands has local peaks of 18 at 0.4 eV and 23 at 2.2 eV. It is already over 1 at 0.3 eV, the lowest energy that is looked at, so no onset is given.", "At 633 nm, depending on the polarisation, it reflects 49% across c and 53% along c, a contrast of 4 points.", "The absorption of a small sphere of it in water has no strong, clear peak between 0.5 and 5 eV, but rises to 62 μm² per μm³ by 5 eV. The sphere's plasmon needs ε₁ near −3.5 and a small ε₂.", "From 4.18 eV to 7.11 eV, ε₁ is negative for one polarisation and positive for another, and that is the widest of several such stretches. But to count as hyperbolic it has to be larger in size than ε₂ in both, and no such range is 0.05 eV wide. Within that stretch it comes nearest at 6.41 eV, where ε is −1.7 + 4.0i across c and 1.8 + 4.1i along c.", "r²SCAN+rVV10 puts the filled d bands of Au too high, so any transitions from them begin too low, in a true metal by some tenths of an eV. These are the figures of the magnetic order that is given, and can change much with that order. The plasma energy and colour can be far off if the moments are false. r²SCAN+rVV10 misplaces the f levels of Eu, so the transitions from or to them are unreliable.", "The remaining notes are on the crystal's structure and ground state.", "The magnetic order is undecided, since the lowest states are too close to rank with confidence.", "r²SCAN puts europium's filled 4f states too high, which often closes a gap, and then makes its magnetic order unreliable. In that functional the crystal's electrons nearly fill whole bands, so the real one may well be a semiconductor.", "Spin–orbit coupling takes the ground state's density of states at the Fermi level from 0.11 to 0.14 per eV per atom.", "r²SCAN+rVV10 can choose the wrong magnetic order in a metal."]}, "run_times": {"this_property": ["r²SCAN+rVV10 single point with independent-particle optics (6 atoms, 648 k-points, 114 bands, k·p interpolation between the k-points, spin-polarised): 2.4 min on 16 vCPUs (Intel Xeon)."]}}